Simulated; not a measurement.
{"formula": "FeSO4", "space_group": "Pnma", "property": "relaxed structure and ground state", "method": {"name": "r²SCAN+D3", "program": "dft", "in_general": "The crystal is relaxed with density functional theory in a plane-wave PAW code, using r²SCAN+D3, with spin. That is r²SCAN, a meta-GGA functional, with the D3(BJ) correction for dispersion forces. DFT starts from a learned potential's guess (PET-MAD or PET-OMat) where that lies near the starting structure, and from the starting structure too where the guess goes far. A few collinear magnetic orders are tried wherever a moment survives, and the relaxation keeps the starting symmetry unless such an order lowers it. All this is at 0 K, for perfectly ordered crystals, without zero-point energy, spin–orbit coupling or a Hubbard U. D3 adds an attraction between pairs of atoms, whose strength goes by their elements and their numbers of neighbours. It is used with Becke–Johnson damping and without its three-body term. D4 has one, but its pair terms differ too, since they depend on charges and have other fitted numbers. In the binding between layers, chains or molecules, that difference outweighed the triples in about half of 38 crystals that we compared. For some elements the pairs' strength can change abruptly with the number of neighbours, which put steps of up to 75 meV per atom in the energies of their measured crystals as we scaled the cells. Such steps turned up with Cr, Mn, Fe, Co, Ni, Ge, Mo, Tc, Ru, Pd, In, Sn, W, Re, Tl and Pb, though seldom with some of them."}, "notes": ["The dispersion term of r²SCAN+D3 can change abruptly with an atom's number of neighbours. As we scaled measured crystals' cells, this put steps of up to 43 meV per atom in the energies of some with Fe. We didn't check this crystal or its elements' references for such a step. One could make its cell and energy wrong."], "caution": "Some of these results are doubtful; see the notes after them.", "values": {"volume_Å3_per_atom": 11.64, "density_g_per_cm3": 3.61, "formation_energy_eV_per_atom": -1.504, "band_gap_eV": 1.09, "least_direct_gap_eV": 1.09, "magnetic_order": "antiferromagnetic", "net_spin_moment_μB_per_formula_unit": 0.0, "largest_atomic_spin_moment_μB": 3.38}, "structure": {"cell": {"a": 8.701, "b": 6.733, "c": 4.77}, "sites": [["Fe", "4a", 0, 0, 0], ["S", "4c", 0.1781, 0.25, 0.4769], ["O", "4c", 0.1223, 0.25, 0.7707], ["O", "4c", 0.3501, 0.25, 0.4667], ["O", "8d", 0.1253, 0.0682, 0.3371]], "relaxed_in": "r²SCAN+D3", "starting_structure": "a measured one from the Crystallography Open Database", "before_relaxation": {"space_group": "Pnma", "cell": {"a": 8.704, "b": 6.801, "c": 4.787}, "sites": [["Fe", "4a", 0, 0, 0], ["S", "4c", 0.1782, 0.25, 0.4766], ["O", "4c", 0.1222, 0.25, 0.7681], ["O", "4c", 0.3496, 0.25, 0.4686], ["O", "8d", 0.1259, 0.0708, 0.3377]]}}, "measured": ["Measured at an unlisted temperature: a = 8.704 Å, b = 6.801 Å and c = 4.787 Å (Weil, Acta Crystallographica E, 2007; COD 2216658). The relaxed volume is 1.4% smaller. In the measured cell, the relaxed fractional coordinates put every atom within 0.02 Å of its measured place."], "notes_on_the_results": {"notes": ["Relaxed FeSO₄: space group Pnma, 24 atoms in the primitive cell, 11.64 Å³ per atom, 3.61 g/cm³", "Neighbours: Fe has 6 O (2 at 2.00, 2 at 2.14 and 2 at 2.27 Å) [FeO₆ octahedron, uneven bonds, angles 75 to 105°]. S has 4 O (2 at 1.47, 1 at 1.48 and 1 at 1.50 Å). O1 has 1 S at 1.48 Å and 2 Fe at 2.27 Å. O2 has 1 S at 1.50 Å and 2 Fe at 2.14 Å. O3 has 1 S at 1.47 Å and 1 Fe at 2.00 Å (S–O–Fe 137°). The shortest Fe–Fe distance is 3.37 Å.", "Formation energy: −1.504 eV per atom, from ferromagnetic bcc Fe (space group Im-3m), orthorhombic S₈ (space group Fddd) and O₂ molecules.", "D3's coefficients for Fe aren't steady in this crystal. As its lengths go from 85% to 102%, their change moves D3's energy by 22 meV per atom, by the program s-dftd3. In our tests of HSE06+D3, crystals in which it moved by over 8 meV per atom typically came out 2% larger in volume than in r²SCAN+rVV10, and others 3% smaller. So this cell and its energy may be false.", "Magnetism: antiferromagnetic, with no net moment. Spins are parallel out to 3.37 Å, and opposed in all of the Fe–Fe pairs at 4.77 Å and in half at 4.96 Å. The spins form (001) layers 2.4 Å apart, two up and two down. The moments within atomic spheres, whose radii are about 0.4 of each atom's shortest bond and so grow with it, are Fe ±3.38, O1 ±0.03, O2 ±0.05, O3 ±0.03 μB.", "This is the lowest state found from 16 collinear starts. On the structure relaxed from parallel spins, rougher runs with fewer k-points give the states these energies in meV per Fe, by the share of Fe–Fe pairs that are opposed: this order (none at 3.37 Å, all at 4.77 Å and half at 4.96 Å), −8.0; none at 3.37 Å, none at 4.77 Å and all at 4.96 Å, −6.8; half at 3.37 Å, all at 4.77 Å and half at 4.96 Å, −5.5; all at 3.37 Å, none at 4.77 Å and none at 4.96 Å, −5.2; parallel, 0. With the full k-points, and relaxed only where that promised a gain, this state lies 8.0 meV per Fe below parallel spins. Relaxing this order promised next to no gain, so its structure is the one to which the parallel start relaxed. The list leaves out further states, from −3.4 up.", "Band gap (r²SCAN+D3): 1.09 eV, direct. That is in the zone of the magnetic cell, which is twice as large as the crystal's primitive cell and folds its bands."], "on_the_method": {"caveats": ["D3's coefficients for Fe aren't steady in this crystal. As its lengths go from 85% to 102%, their change moves D3's energy by 22 meV per atom, by the program s-dftd3. In our tests of HSE06+D3, crystals in which it moved by over 8 meV per atom typically came out 2% larger in volume than in r²SCAN+rVV10, and others 3% smaller. So this cell and its energy may be false.", "D3's coefficients change steeply with this crystal's size, which may have given it a false cell, energy, modulus or magnetic order."]}}, "run_times": {"this_calculation": ["r²SCAN+D3 single point, 14 runs: from 8 s (24 atoms, 24 k-points, light settings) to 51 s (48 atoms, 12 k-points, spin-polarised, light settings) on 4 vCPUs (AMD EPYC), summing to 6.7 min.", "r²SCAN+D3 single point, 8 runs (spin-polarised): from 7 s (24 atoms, 24 k-points, light settings) to 31 s (24 atoms, 144 k-points) on 16 vCPUs (AMD EPYC), summing to 2.0 min.", "r²SCAN+D3 relaxation (24 atoms, 36 k-points, spin-polarised, 7 steps): 10 s on 16 vCPUs (AMD EPYC).", "r²SCAN+D3 single point with band energies, 2 runs (48 atoms, 72 k-points, spin-polarised): 54 s (bands at 39 k-points) and 68 s (bands at 4 k-points) on 16 vCPUs (AMD EPYC).", "s-dftd3, D3 dispersion energies at several volumes (24 atoms): 1 s on 4 vCPUs (Intel Xeon).", "Together these used 95 vCPU-minutes."]}}